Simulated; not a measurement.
{"formula": "PrAs", "space_group": "Fm-3m", "property": "relaxed structure and ground state", "method": {"name": "HSEsol", "program": "our DFT code", "in_general": "The crystal is relaxed with density functional theory in our DFT code, a plane-wave PAW code, using HSEsol, a hybrid of PBEsol with a quarter of exact exchange at short range, with spin. DFT starts from a learned potential's guess (PET-MAD or PET-OMat) where that lies near the starting structure, and from the starting structure too where the guess goes far. A few collinear magnetic orders are tried wherever a moment survives, and the relaxation keeps the starting symmetry unless such an order lowers it. All this is at 0 K, for perfectly ordered crystals, without zero-point energy, spin–orbit coupling, a Hubbard U or long-range dispersion forces. Here r²SCAN relaxes each crystal first and searches its magnetic orders. HSEsol then relaxes it again on a coarser k-mesh, and its energy is corrected to the usual mesh by the change that r²SCAN shows between the two. In HSE06, where we tested it, that leaves an error of about 2 meV per atom in an insulator, and up to 20 in a metal. Where both functionals give a crystal no moments and a gap of over 0.15 eV, and r²SCAN shows that the coarser mesh displaces its structure, that is corrected in the same way.", "caveats": ["Holding 4f in the core can leave false steps in formation energy against La and Lu, which keep it in the valence. We haven't measured them in HSEsol. A frozen 4f shell overstates the lanthanides' contraction. In our r²SCAN tests against measured cells, insulators' volumes were typically 2% too large with Pr or Nd and 1 to 2% too small with Dy to Tm, against 0.5% too large with Y, La or Lu.", "HSEsol keeps HSE06's screening length, which HSE06's authors chose partly by its agreement with 13 solids' measured band gaps.", "Our PAW files hold the 4f electrons of Pr in the core, as those of a trivalent ion, so its 4f moments and levels are left out unless a method treats that shell by name."]}, "notes": ["Pr is calculated as trivalent, with its 4f electrons held in the core, so their moment and levels are left out. Its PAW file is pslibrary's, regenerated by Quantum ESPRESSO 7.5's atomic code with an added f projector that was set by agreement with VASP.", "Holding 4f in the core can leave false steps in formation energy against La and Lu, which keep it in the valence. We haven't measured them in HSEsol. A frozen 4f shell overstates the lanthanides' contraction. In our r²SCAN tests against measured cells, insulators' volumes were typically 2% too large with Pr or Nd and 1 to 2% too small with Dy to Tm, against 0.5% too large with Y, La or Lu.", "HSEsol began from r²SCAN's result, and ran on a coarser k-mesh. Its energy is corrected to the usual mesh by the change that r²SCAN shows between the two, which in a metal leaves it uncertain by 5 to 20 meV per atom."], "structure": {"cell": {"a": 6.025}, "sites": [["Pr", "4a", 0, 0, 0], ["As", "4b", 0.5, 0.5, 0.5]], "relaxed_in": "HSEsol", "starting_structure": "a measured one from the Crystallography Open Database", "before_relaxation": {"space_group": "Fm-3m", "cell": {"a": 5.997}, "sites": [["Pr", "4a", 0, 0, 0], ["As", "4b", 0.5, 0.5, 0.5]]}}, "values": {"volume_Å3_per_atom": 27.33, "density_g_per_cm3": 6.56, "formation_energy_eV_per_atom": -1.75, "band_gap_eV": 0.0, "magnetic_order_without_4f_moments": "none"}, "measured": ["Measured at an unlisted temperature: a = 5.997 Å (Wyckoff, Crystal Structures, volume 1, 1963; COD 9008698). The relaxed volume is 1.4% larger."], "notes_on_the_results": {"notes": ["Relaxed PrAs: space group Fm-3m, 2 atoms in the primitive cell, 27.33 Å³ per atom, 6.56 g/cm³", "Neighbours: Pr has 6 As at 3.01 Å [PrAs₆ octahedron]. As has 6 Pr at 3.01 Å.", "Formation energy: −1.750 eV per atom, from double hcp Pr (space group P6_3/mmc) and black As (space group Cmce; HSEsol puts this form 19 meV per atom lower than grey As).", "Magnetism: no moments. Pr's 4f moment is left out, since its 4f electrons are held in the core. No lower state with moments came from a search in r²SCAN.", "r²SCAN had relaxed the crystal to 28.28 Å³ per atom.", "Band gap (HSEsol): none, so it is a metal."]}, "run_times": {"this_calculation": ["Our DFT code, r²SCAN single point, 6 runs (2 atoms): from 1 s (1,024 k-points, light settings) to 8 s (16×16×16 k-mesh) on 4 vCPUs, summing to 24 s.", "Our DFT code, r²SCAN relaxation, 2 runs (2 atoms, 4 steps): 7 s (12×12×12 k-mesh) and 8 s (16×16×16 k-mesh) on 4 vCPUs (AMD EPYC).", "Our DFT code, HSEsol relaxation (2 atoms, 9×9×9 k-mesh, 5 steps): 3.5 min on 16 vCPUs (AMD EPYC).", "Together these used 59 vCPU-minutes."]}}